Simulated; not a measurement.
{"formula": "BaAs3", "space_group": "C2/m", "property": "surface energy and work function", "of": {"face": "(1 1 0)", "terminations": ["As, with As at 1.14 Å beneath it as cut", "Ba, with As at 1.26 Å beneath it as cut"]}, "method": {"name": "r²SCAN+rVV10 on a slab", "program": "dft", "known_error": "In our r²SCAN tests, work functions were 0.2 eV too low on average and up to 0.7 (37 faces of 16 crystals), and five elements' mean surface energies within 21% of measurement; compounds' are untested."}, "notes": ["The surface stress is rough: in our test on one face of a metal, it went from 0.8 to 1.9 N/m with the mesh and the thickness.", "The cut breaks 16.3 Ba–As (3.26 to 3.56 Å) and 2.7 As–As (2.45 Å) bonds per nm², for the two new faces together.", "The slab's two sides differ, so its energy and stress are their means, and any pair of numbers is in the order of the terminations.", "The slab is bare and stoichiometric. A learned potential (PET-OMat) chose its cut and starting positions, from which r²SCAN+rVV10 relaxed it, with its middle held. A reconstruction may have been missed, and no other thickness was tried."], "caution": "Some of these results are doubtful; see the notes after them.", "structure": {"cell": {"a": 10.164, "b": 7.783, "c": 6.046, "beta": 113.39}, "sites": [["Ba", "4i", 0.1634, 0, 0.3371], ["As", "4i", 0.4953, 0, 0.2027], ["As", "8j", 0.1391, 0.2348, 0.8173]], "relaxed_in": "r²SCAN+rVV10", "starting_structure": "a calculated one from the Materials Project", "slab": {"atoms": 24, "thickness_A": 17.9, "surface_cell": {"a": 6.05, "b": 6.4, "gamma": 71.6}}}, "values": {"mean_surface_energy_J_per_m2": 0.71, "work_function_eV": null, "mean_tensile_surface_stress_averaged_over_directions_N_per_m": 0.4, "outer_atoms_move_out_from_slab_middle_A": [{"As": -0.62}, {"Ba": -0.38}]}, "ground_state": {"method": "r²SCAN+rVV10", "program": "dft", "energy_above_hull_meV_per_atom": 0, "magnetic_order": "none"}, "notes_on_the_results": {"notes": ["The crystal has next to no gap, but the slab has one of 0.24 eV, and its Fermi level is taken at the middle of that. So its levels are unreliable, and aren't given as values.", "Relaxing forms new As–As bonds of 2.53 Å in place of severed ones.", "It moves As atoms by up to 1.0 Å, so the values are of a face that has rearranged, and may no longer end as it was cut.", "Another cut of this face gives 0.72 J/m², as the mean of its two sides.", "Another cut of this face gives 0.81 J/m².", "The remaining notes are on the crystal's structure and ground state.", "Learned potentials relaxed some other structures of this formula and put them higher, and DFT didn't calculate them, so one may still be lower."]}, "run_times": {"this_property": ["The learned potential PET-OMat, first guess at the structure, which DFT may not use (8 atoms): 11 s on 4 vCPUs (AMD EPYC).", "The learned potential PET-OMat, screening and relaxations of candidate slabs, 3 runs (at most 112 atoms): from 57 s (1 face) to 2.6 min (12 faces) on 16 vCPUs (AMD EPYC), summing to 4.6 min.", "r²SCAN+rVV10 relaxation in a fixed cell, 5 runs (cell with vacuum): from 40 s (24 atoms, 36 k-points, 5 steps) to 7.7 min (48 atoms, 20 k-points, 10 steps) on 16 vCPUs, summing to 12 min.", "r²SCAN+rVV10 single point, 9 runs: from 16 s (8 atoms, 972 k-points) to 11 min (48 atoms, 48 k-points, cell with vacuum) on 16 vCPUs, summing to 19 min.", "r²SCAN+rVV10 single point with band energies (24 atoms, 81 k-points, bands at 20 k-points, cell with vacuum): 2.0 min on 16 vCPUs (Intel Xeon).", "Together these used 10 vCPU-hours.", "These runs were for 5 cuts of its faces together."]}}